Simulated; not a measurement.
{"formula": "LuGaO3", "space_group": "P6_3cm", "property": "elastic stiffness", "method": {"name": "r²SCAN, from the stresses under strains of about 1% with the atoms relaxed, at 0 K", "program": "dft", "known_error": "In our tests of r²SCAN on semiconductors and insulators without moments, the bulk modulus was typically 6% from the measured one (167 crystals), and the shear modulus 4%, mostly too high (57)."}, "notes": ["The constants are the independent ones, in Voigt's notation, with x along a and y in the plane of a and b.", "The first three moduli are a polycrystal's, as Hill's means of Reuss's and Voigt's bounds, and they give the sound speeds and the Debye temperature. The hydrostatic bulk modulus is a single crystal's, in the limit of zero pressure. The minimum conductivity is Cahill's estimate of what vibrations alone would carry in the same solid fully disordered, at high temperature, and isn't the crystal's.", "An elastically stable crystal can still have unstable vibrations.", "The remaining notes are on the crystal's structure and ground state.", "The gap in r²SCAN is typically 20 to 30% too narrow, by our tests."], "structure": {"cell": {"a": 5.933, "c": 11.615}, "sites": [["Lu", "2a", 0, 0, 0], ["Lu", "4b", "1/3", "2/3", 0.0426], ["Ga", "6c", 0.3342, 0, 0.2751], ["O", "2a", 0, 0, 0.2988], ["O", "4b", "1/3", "2/3", 0.2552], ["O", "6c", 0.3048, 0, 0.112], ["O", "6c", 0.3615, 0, 0.4369]], "relaxed_in": "r²SCAN", "starting_structure": "a calculated one from the Materials Project"}, "values": {"bulk_modulus_GPa": 185, "shear_modulus_GPa": 86.9, "young_modulus_GPa": 225, "poisson_ratio": 0.3, "elastically_stable": true, "elastic_constants_GPa": {"C11": 259, "C12": 121, "C13": 146, "C33": 341, "C44": 115}, "density_g_per_cm3": 8.23, "hydrostatic_bulk_modulus_GPa": 182, "bulk_modulus_bounds_GPa": [182, 187], "shear_modulus_bounds_GPa": [84.2, 89.5], "universal_anisotropy_index": 0.34, "bulk_over_shear_modulus": 2.13, "young_moduli_along_x_y_z_GPa": [179, 179, 228], "linear_compressibilities_along_x_y_z_per_TPa": [2.24, 2.24, 1.01], "longitudinal_sound_speed_km_per_s": 6.04, "transverse_sound_speed_km_per_s": 3.25, "mean_sound_speed_km_per_s": 3.63, "debye_temperature_K": 474, "minimum_lattice_thermal_conductivity_W_per_m_K": 1.3}, "measured": ["Measured on LuGaO3 (phase not stated): density 8.8 g/cm³."], "ground_state": {"method": "r²SCAN", "program": "dft", "energy_above_hull_meV_per_atom": 12, "magnetic_order": "none"}, "run_times": {"this_property": ["r²SCAN relaxation in a fixed cell for the elastic constants, 2 runs (30 atoms, 75 k-points, 4 steps): 84 to 96 s each on 4 vCPUs (Intel Xeon).", "r²SCAN relaxation in a fixed cell for the elastic constants, 2 runs (30 atoms, 75 k-points, 4 steps): 36 to 97 s each on 16 vCPUs.", "Together these used 47 vCPU-minutes."]}}